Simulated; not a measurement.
{"formula": "NbV5Ga2", "space_group": "Pbam", "property": "orbital make-up of the electronic states", "method": {"name": "r²SCAN, with Löwdin's projections of the states", "program": "our DFT code", "known_error": "In our tests on 61 crystals, our DFT code and VASP agreed within 0.05 eV on a centre and 1 point on a share nine times in ten, but another choice of orbitals often changes a share by 10 to 60% of itself, and typically moves a centre by 0.1 eV, or by 0.3 for an early metal's d and 0.7 for a metal's p."}, "notes": ["Our DFT code projects the states on free atoms' orbitals, made orthogonal by Löwdin's method, and our own script averages over energy, so counts and shares are approximate.", "A shell's centre is the mean energy of the middle 80% of its filled states, over all its element's atoms, and its marks are the means around their 10% and 90% points. Its count includes its share of the bonds, so a formally empty shell has one too.", "Energies are from the Fermi level, and states are counted down to −17 eV. A shell may have gaps between its marks, so its centre is a mean and needn't be a level. Weight in a distant band can pull a mark far out, and the centre too.", "Densities of states are of both spins, and are converged to about 5%, except beside narrow peaks and in dips. Those at the Fermi level are averaged over about 0.1 eV, so beside a steep edge they take in its tail.", "The rest of the states lies in shells that aren't named, such as most elements' outer s, or in no orbital, as between the atoms. Most metals' empty p shells aren't projected on, so their neighbours' counts and shares take in part of that weight."], "caution": "The crystal's structure or ground state is in some doubt; see the notes after the results.", "values": {"filled_shells": {"Nb 4d": {"electrons_per_atom": 4.5, "centre_eV": -2.07, "lower_mark_eV": -4.4, "upper_mark_eV": -0.6}, "V 3d": {"electrons_per_atom": 3.9, "centre_eV": -1.46, "lower_mark_eV": -3.4, "upper_mark_eV": -0.3}, "Ga 4s": {"electrons_per_atom": 1.1, "centre_eV": -7.26, "lower_mark_eV": -8.6, "upper_mark_eV": -4.4}, "Ga 4p": {"electrons_per_atom": 2.6, "centre_eV": -2.88, "lower_mark_eV": -5.1, "upper_mark_eV": -0.9}}, "states_at_the_fermi_level_per_eV_per_atom": 0.77, "mean_states_per_eV_per_atom_in_ranges_from_the_fermi_level": {"−1.5 to 0 eV": 1.21, "−0.3 to 0 eV": 0.87, "0 to 0.3 eV": 0.77, "0 to 1.5 eV": 0.83}, "shares_at_the_fermi_level_percent": {"V 3d": 83, "Nb 4d": 6, "Ga 4p": 4, "the rest": 7}, "states_at_the_fermi_level_per_eV_per_atom_of_its_element": {"Nb 4d": 0.37, "V 3d": 1.03, "Ga 4s": 0.008, "Ga 4p": 0.12}}, "structure": {"cell": {"a": 5.241, "b": 10.369, "c": 4.147}, "sites": [["Nb", "2a", 0, 0, 0], ["V", "2c", 0, 0.5, 0], ["V", "4g", 0.0862, 0.2585, 0], ["V", "4h", 0.1983, 0.8685, 0.5], ["Ga", "4h", 0.2009, 0.6214, 0.5]], "relaxed_in": "r²SCAN", "starting_structure": "a calculated one from the Alexandria database"}, "ground_state": {"method": "r²SCAN", "program": "our DFT code", "energy_above_hull_meV_per_atom": 87, "magnetic_order": "ferromagnetic", "kind_of_order_is_decided_in_this_method": false}, "notes_on_the_results": {"notes": ["Within 1.5 eV of the Fermi level the density of states, per eV and atom and averaged over about 0.1 eV, is highest (1.48) at −1.40 eV. It stays above half of that from −2.63 to +0.33 eV, which reaches beyond those 1.5 eV. Within 1.5 eV of the Fermi level it is lowest (0.61) at +0.55 eV.", "The remaining notes are on the crystal's structure and ground state.", "The magnetic order is undecided, since the lowest states are too close to rank with confidence. DFT often gives a metal weak moments that the real one lacks, so this one's may not be real."]}, "run_times": {"this_property": ["Our DFT code, r²SCAN single point with density of states (16 atoms, 252 k-points, 1,456-point k-mesh for the density of states, spin-polarised): 3.6 min on 16 vCPUs (Intel Xeon)."]}}